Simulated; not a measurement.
{"formula": "EuVO4", "space_group": "I4_1/a", "property": "lattice thermal conductivity", "of": {"temperature_K": 300}, "method": {"name": "the phonons' Boltzmann equation with three-phonon, four-phonon and isotope scattering but none by spins, and wave-like tunnelling between branches, on forces from r²SCAN", "program": "The DFT code, phono3py 4.13 and FourPhonon 1.3, with our own scripts for the force constants", "known_error": "In our test of r²SCAN near 300 K on 44 crystals that are bonded in three dimensions, it lay typically 13% above single crystals' measured values and 50% above polycrystals', and one in ten was off by a factor of 2. None of those was a metal or a magnet, or held hydrogen."}, "notes": ["The crystal is taken as perfectly ordered, and any mixing of its elements on one kind of site, as in a solid solution, would usually lower the conductivity, and greatly if their masses differ widely.", "The conductivity is a mean over directions, for the perfect lattice as it is at 0 K, whether or not that survives to this temperature.", "The force constants were fitted to the forces in 118 randomly displaced supercells, with Born charges found by perturbation theory with PBEsol+U, on the crystal as relaxed in that, with a U of 8.8 eV on Eu and 2.4 eV on V.", "The forces are those of the ferromagnetic state that was calculated, at 0 K. Heat that the spins carry is left out, and so is their scattering of phonons. That scattering would lower the lattice's part, above all where the spins are disordered. In our test at 300 K, MnF₂, MnO and MnTe, and NiO and Fe₂O₃ with a U, came out at 0.7 to 1.4 times their measured conductivities, but Cr₂O₃ at 3.4 times.", "The strongest bonds set the cubic forces' share, which says little of a loosely held atom.", "The carriers' medians are weighted by the heat that each mode carries, and that of the free path needn't be the product of the other two. These medians follow whichever modes still carry the heat, so more scattering can raise them.", "Branches are counted from the lowest at each wavevector.", "The phonons' mesh has 810 wavevectors, and a listed mode's share of the heat is that of all its equivalent wavevectors together. The modes nearest Γ also stand for the longer waves that the mesh misses, so their shares, and those of the lowest frequencies, depend on the mesh.", "Tunnelling between branches is in the conductivity, and is left out of the shares of the heat and of the medians.", "The heat capacity and the diffusivity too are the vibrations' alone.", "Wavevectors q are in the reciprocal axes of the conventional cell.", "The remaining notes are on the crystal's structure and ground state.", "A real form can lie above another if it is made at high pressure or temperature. DFT can also misrank two forms, as r²SCAN puts rutile above anatase, and hcp Co above bcc.", "r²SCAN puts Eu's filled 4f levels too high, which narrows the gap of a compound of divalent Eu or closes it, and its volume can be 5% too small. It also binds trivalent Eu too weakly, by about 0.6 eV for each Eu atom beyond its usual error, in our test against measurement.", "Beside the open 4f shell of trivalent Ce, Eu or Yb, the gap in r²SCAN usually opens at the 4f levels, and was 4 to 8 times too narrow in our tests on five oxides.", "r²SCAN can choose the wrong magnetic order, or give one to a crystal that really has none."], "caution": "The crystal's structure or ground state is in some doubt; see the notes after the results.", "structure": {"origin_choice": 2, "cell": {"a": 5.094, "c": 11.4}, "sites": [["Eu", "4a", 0, 0.25, 0.125], ["V", "4b", 0, 0.25, 0.625], ["O", "16f", 0.1404, 0.0007, 0.7054]], "relaxed_in": "r²SCAN", "starting_structure": "a calculated one from the Materials Project"}, "values": {"conductivity_W_per_m_K": 6.3, "conductivity_by_axis_W_per_m_K": {"a": 6.8, "b": 6.8, "c": 5.4}, "isotopically_pure_conductivity_W_per_m_K": 6.3, "conductivity_in_100_nm_grains_W_per_m_K": 4.3, "conductivity_by_axis_within_one_100_nm_grain_W_per_m_K": {"a": 4.6, "b": 4.6, "c": 3.7}, "frequency_below_which_heat_is_carried_in_100_nm_grains_cm-1": {"50%": 82, "90%": 274}, "percent_of_heat_by_the_lowest_three_branches_in_100_nm_grains": 63, "lattice_thermal_diffusivity_mm2_per_s": 2.5, "isochoric_heat_capacity_MJ_per_m3_K": 2.54, "heat_carriers": {"median_free_path_nm": 34, "median_speed_km_per_s": 2.9, "median_lifetime_ps": 10, "percent_of_heat_capacity_that_carries_half_the_heat": 0.96}, "frequency_below_which_heat_is_carried_cm-1": {"50%": 62, "90%": 208}, "percent_of_heat_by_frequency_cm-1": {"0 to 50": 37, "50 to 100": 36, "100 to 150": 11, "150 to 200": 5, "200 to 250": 3, "250 to 300": 2, "300 to 350": 2, "over 350": 4}, "percent_of_heat_by_branch": {"1": 29, "2": 23, "3": 22, "4": 2, "5": 4, "6": 3, "7 to 36": 16}, "modes_that_carry_the_most_heat": [{"branch": 3, "at": "q = (1/9, 0, 0)", "equivalent_wavevectors": 4, "frequency_cm-1": 44, "speed_km_per_s": 6.1, "lifetime_ps": 29, "percent_of_heat": 5.0}, {"branch": 1, "at": "q = (1/9, 0, 0)", "equivalent_wavevectors": 4, "frequency_cm-1": 24, "speed_km_per_s": 4.0, "lifetime_ps": 55, "percent_of_heat": 4.0}, {"branch": 3, "at": "q = (1/9, 0, 1/5)", "equivalent_wavevectors": 8, "frequency_cm-1": 55, "speed_km_per_s": 5.8, "lifetime_ps": 14, "percent_of_heat": 3.4}, {"branch": 1, "at": "q = (1/9, 0, 1/5)", "equivalent_wavevectors": 8, "frequency_cm-1": 28, "speed_km_per_s": 2.9, "lifetime_ps": 54, "percent_of_heat": 3.3}, {"branch": 1, "at": "q = (1/9, 1/9, 0)", "equivalent_wavevectors": 4, "frequency_cm-1": 30, "speed_km_per_s": 3.5, "lifetime_ps": 57, "percent_of_heat": 2.7}, {"branch": 3, "at": "q = (0, 0, 1/5)", "equivalent_wavevectors": 2, "frequency_cm-1": 32, "speed_km_per_s": 5.5, "lifetime_ps": 52, "percent_of_heat": 2.6}, {"branch": 2, "at": "q = (1/9, 0, 0)", "equivalent_wavevectors": 4, "frequency_cm-1": 24, "speed_km_per_s": 3.2, "lifetime_ps": 54, "percent_of_heat": 2.6}, {"branch": 2, "at": "q = (1/9, 0, 1/5)", "equivalent_wavevectors": 8, "frequency_cm-1": 32, "speed_km_per_s": 3.4, "lifetime_ps": 29, "percent_of_heat": 2.5}], "heat_capacity_weighted_anharmonic_linewidth_percent_of_frequency": 1.6, "cubic_forces_at_classical_thermal_displacements_percent_of_harmonic": 15, "four_phonon_percent_of_heat_carrying_phonons_scattering": 3, "tunnelling_percent_of_conductivity": 5}, "ground_state": {"method": "r²SCAN", "program": "dft", "energy_above_hull_meV_per_atom": 12, "magnetic_order": "ferromagnetic", "kind_of_order_is_decided_in_this_method": false}, "notes_on_the_results": {"notes": ["The conductivity would be 3% higher without four-phonon scattering, and unchanged in the relaxation-time approximation.", "Our own correction for the longest sound waves, which phono3py's mesh samples poorly, gives 13% of the conductivity.", "The grains' walls are taken to scatter every phonon. The conductivity in grains includes 0.31 W/(m K) of tunnelling, which was calculated again with the walls' scattering added to the modes' widths. The values by axis within one grain include tunnelling.", "Tunnelling isn't calculated again for the mean values without four-phonon scattering and with one isotope of each element, but is held at 0.31 W/(m K).", "By the fitted force constants, the lowest optical mode at Γ is 115 cm⁻¹, moving the atoms mostly perpendicular to c, with 95% of its kinetic energy on Eu; and the lowest mode of the waves that double the cell, at the zone-boundary point q = (0, 0, 1), is 76 cm⁻¹, moving the atoms mostly perpendicular to c, with 69% of its kinetic energy on Eu, 18% on O and 13% on V. A mode can be low because its atoms are heavy, so these shares needn't show which atom is held most loosely.", "A separate calculation of its harmonic spectrum, by frozen waves, found no imaginary mode at its own wavevectors.", "The remaining notes are on the crystal's structure and ground state.", "The crystal lies 12 meV per atom above another structure of this formula, one from the Materials Project in space group I4_1/amd.", "Its Eu has a moment of about 6 μB, which marks it as trivalent, or nearly so. The real trivalent ion has no moment in its ground state, since its orbital moment, which is left out here, cancels its spin. r²SCAN also puts its one empty majority-spin 4f level at or just above the Fermi level, which closes any real gap or makes it far too narrow.", "The magnetic order is undecided, since the lowest states are too close to rank with confidence.", "The gap depends on the order: in r²SCAN and on the same k-points, another state, with opposed spins and no net moment, has a gap that is 0.08 eV wider."]}, "run_times": {"this_property": ["Drawing of randomly displaced supercells: 2 s on 4 vCPUs (Intel Xeon).", "r²SCAN single point, 122 runs (spin-polarised): from 30 s (36 atoms, 48 k-points) to 2.9 min (60 atoms, 30 k-points) on 16 vCPUs, summing to 2.4 h.", "PBEsol+U single point, 5 runs (12 atoms, spin-polarised): from 8 s (75 k-points) to 24 s (256 k-points) on 4 vCPUs (AMD EPYC), summing to 59 s.", "PBEsol+U search for the lowest filling of the orbitals, 2 runs (12 atoms, 16 k-points, spin-polarised, light settings): 5 to 38 s each on 4 vCPUs (AMD EPYC).", "PBEsol+U relaxation (12 atoms, 75 k-points, spin-polarised, 5 steps): 15 s on 4 vCPUs (AMD EPYC).", "PBEsol+U single point with band energies (12 atoms, 256 k-points, bands at 81 k-points, spin-polarised): 9 s on 16 vCPUs (AMD EPYC).", "PBEsol+U single point with band energies (12 atoms, 256 k-points, bands at 13 k-points, spin-polarised): 22 s on 4 vCPUs (AMD EPYC).", "PBEsol+U DFPT permittivity and Born charges with their ground state (12 atoms, 128 k-points, 128-point k-mesh for the field's response in a reduced basis, 672-point k-mesh for the sum of the electric susceptibility, spin-polarised): 3.2 min on 16 vCPUs (AMD EPYC).", "phono3py and FourPhonon, phonon Boltzmann transport with three-phonon scattering and randomly sampled four-phonon processes, after a fit of force constants to given forces (12 atoms, 810 three-phonon q-points): 3.6 min on 16 vCPUs (AMD EPYC).", "Together these used 41 vCPU-hours."]}}